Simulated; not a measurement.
{"formula": "LiPbF3", "space_group": "R3c", "property": "refractive index and optical absorption", "method": {"name": "r²SCAN by independent particles, moved to HSE06's gap, without excitons, local fields, phonons or spin–orbit coupling", "program": "dft", "known_error": "In our tests on 54 crystals with direct gaps over 1.2 eV, it missed the refractive index measured below the gap by 3% on average, while Abbe numbers were about a quarter too high, and absorption near the edge was often only half the measured."}, "notes": ["The onsets share the error of HSE06's gap. In our tests on ten halides of Tl or Pb, HSE06 without spin–orbit coupling missed the measured gap by 0.3 eV on average, either way.", "In our tests on five halides of Tl or Pb, HSE06's gap with the coupling was 0.4 to 1.0 eV narrower than the measured one.", "Coordinates of k are in the reciprocal axes of the conventional cell.", "The remaining notes are on the crystal's structure and ground state.", "Without spin–orbit coupling, the gap in r²SCAN of a halide of Tl or Pb is typically about 10% too narrow.", "With spin–orbit coupling a gap in r²SCAN is usually too narrow, so it needn't be nearer the real one than the gap without."], "caution": "Some of these results are doubtful; see the notes after them.", "structure": {"cell": {"a": 5.564, "c": 13.733}, "sites": [["Li", "6a", 0, 0, 0], ["Pb", "6a", 0, 0, 0.2305], ["F", "18b", 0.0104, 0.4652, 0.2617]], "relaxed_in": "r²SCAN", "starting_structure": "a calculated one, made by putting other elements into a structure from the Materials Project or the Crystallography Open Database and relaxing it with the learned potential PET-OMat"}, "values": {"refractive_index_at_long_wavelengths": 1.79, "electronic_permittivity": 3.2, "refractive_index_at_589_nm": 1.82, "birefringence_at_long_wavelengths": 0.001, "birefringence_at_589_nm": 0.001, "abbe_number": 38, "onset_of_direct_absorption_at_1_per_μm_eV": 5.67, "onset_above_band_gap_eV": 0.0, "onset_of_direct_absorption_at_10_per_μm_eV": 5.81, "direct_absorption_at_589_nm_per_μm": 0, "efficiency_of_an_ideal_solar_cell_0.5_μm_thick_by_direct_absorption_percent": 0.0}, "ground_state": {"method": "r²SCAN", "program": "dft", "energy_above_hull_meV_per_atom": 10, "magnetic_order": "none"}, "notes_on_the_results": {"notes": ["Every transition is moved up by 0.82 eV, which makes the least direct gap 5.67 eV, as in HSE06. That is also its band gap.", "The transition across r²SCAN's least direct gap, at the zone-boundary point k = (0, 0.5, 1), is allowed: its Kane energy 2|p|²/m is 4.14 eV, as a mean over polarisations (4.2 across c and 4.1 along c).", "Up to 13 eV, the mean ε₂, smoothed by 0.1 eV, has peaks of 4.7 at 7.3 eV, 4.8 at 8.4 eV and 8.1 at 9.3 eV.", "Spin–orbit coupling, which is left out, narrows the least direct gap by 0.37 eV, and may move the onsets by as much."]}, "run_times": {"this_property": ["HSE06 single point with band energies (10 atoms, 50 k-points, bands at 2 k-points): 11 s on 16 vCPUs (AMD EPYC).", "r²SCAN single point with independent-particle optics (10 atoms, 5×5×5 k-mesh, 67 bands, k·p interpolation between the k-points): 20 s on 4 vCPUs (Intel Xeon).", "r²SCAN single point with independent-particle optics (10 atoms, 5×5×5 k-mesh, 1 k-point for the optics, 19 empty bands): 9 s on 4 vCPUs (Intel Xeon).", "Together these used 4.9 vCPU-minutes."]}}